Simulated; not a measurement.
{"material": "amorphous Zn₄₈In₃₉Sn₁₃ oxide", "nominal_atomic_percent": {"In": 16.77, "O": 56.99, "Sn": 5.59, "Zn": 20.65}, "how_its_cells_were_made": "The learned potential PET-MAD-S 1.6 cooled 6 melts of about 100 atoms (starting temperature 2800 to 3100 K) at 61 to 68 K/ps, with its pressure corrected to DFT's, to 45% of their starting temperature, and then to 300 K in a few ps. VASP, in r²SCAN+rVV10 without spin, then relaxed each glass's atoms and volume at 0 K. Springs kept the hot anions from pairing. So fast a quench leaves more disorder than a real glass has, and the composition may really crystallise or unmix.", "cell": "Number 2 of 6. One cell's values scatter about the glass's.", "atoms_in_the_cell": {"In": 18, "O": 58, "Sn": 5, "Zn": 21}, "structure": {"method": "A learned potential's quench, last relaxed in r²SCAN+rVV10 by our DFT code.", "cubic_cell_side_angstrom": 10.855, "positions_angstrom": {"In": [[9.17, 1.29, 10.01], [6.73, 4.34, 9.4], [5.77, 1.72, 0.13], [8.51, 0.56, 4.34], [8.15, 6.75, 0.8], [5.39, 8.1, 2.57], [1.65, 5.49, 8.05], [6.1, 0.34, 7.64], [9.93, 5.01, 9.77], [3.18, 0.31, 5.33], [0.27, 10.18, 1.58], [8.12, 7.83, 4.17], [5.28, 8.81, 5.89], [0.63, 3.86, 1.72], [6.06, 4.61, 2.74], [3.85, 2.81, 8.11], [2.29, 7.26, 0.05], [4.65, 6.94, 8.66]], "O": [[9.87, 5.43, 0.94], [1.51, 1.37, 5.79], [3.88, 7.35, 6.73], [3.23, 5.78, 9.68], [10.59, 10.65, 10.49], [0.74, 4.09, 9.17], [6.01, 7.76, 9.93], [9.33, 8.41, 8.1], [0.88, 6.73, 6.5], [10.0, 2.61, 0.77], [7.86, 3.3, 5.9], [4.16, 4.26, 2.09], [4.47, 9.72, 3.99], [5.61, 4.51, 4.85], [4.86, 3.37, 9.9], [8.57, 3.35, 8.99], [1.13, 9.54, 8.15], [5.82, 9.71, 1.38], [0.48, 6.83, 9.35], [6.92, 3.54, 0.71], [10.62, 1.62, 8.49], [8.61, 6.07, 5.5], [3.11, 4.41, 7.1], [7.79, 0.94, 0.7], [5.64, 2.34, 7.31], [9.61, 2.39, 3.65], [6.37, 6.45, 1.8], [3.41, 8.65, 9.69], [2.18, 10.52, 2.17], [6.1, 7.5, 4.49], [2.54, 1.28, 8.55], [9.39, 8.82, 5.47], [8.64, 8.68, 10.68], [1.7, 2.57, 3.04], [5.95, 5.46, 7.78], [9.61, 0.72, 6.1], [6.54, 0.41, 5.34], [10.84, 5.02, 3.55], [8.11, 4.45, 3.03], [2.89, 5.24, 4.39], [5.23, 0.25, 9.59], [7.48, 9.94, 3.22], [0.59, 8.33, 0.64], [6.81, 9.14, 7.3], [0.98, 7.69, 3.5], [4.35, 1.78, 4.41], [3.47, 7.66, 1.94], [4.17, 10.3, 6.97], [4.65, 1.28, 1.76], [2.11, 2.75, 0.4], [8.1, 0.75, 8.23], [7.02, 1.9, 3.21], [1.77, 5.57, 1.26], [2.01, 9.42, 5.19], [8.08, 6.0, 9.67], [9.08, 7.75, 2.4], [10.4, 10.71, 3.42], [10.4, 3.8, 6.32]], "Sn": [[9.35, 4.24, 4.66], [9.21, 2.42, 7.22], [10.6, 8.76, 9.63], [5.67, 0.37, 3.26], [8.37, 2.72, 1.92]], "Zn": [[6.02, 2.52, 5.39], [4.17, 5.47, 5.85], [1.23, 2.27, 9.63], [7.59, 8.05, 8.95], [0.82, 0.48, 7.32], [3.41, 4.24, 0.21], [3.31, 3.36, 3.81], [2.73, 1.45, 1.72], [6.96, 5.16, 6.17], [2.04, 8.35, 6.8], [9.85, 7.21, 6.62], [3.11, 10.31, 8.76], [1.18, 6.07, 4.68], [8.71, 9.99, 7.02], [5.09, 9.37, 10.5], [3.12, 5.89, 2.62], [0.49, 1.56, 4.2], [7.82, 9.81, 1.23], [10.81, 6.76, 2.13], [0.18, 9.19, 4.53], [2.55, 8.92, 3.22]]}}, "density": {"method": "The volume that VASP's r²SCAN+rVV10 gave after the learned potential's quench.", "known_error": "It was 4% from the measured density (root mean square) in 45 oxide glasses and dense films.", "g_per_cm3": 6.44}, "thermal_conductivity": {"method": "Calculated by the harmonic theory of Allen and Feldman, in r²SCAN+rVV10 without spin, by our plane-wave PAW DFT code. That relaxed the cell's atoms again at its volume, to 0.003 eV/Å, and found its force constants by perturbation theory, at 500 eV and Γ. They were interpolated to 4×4×4 wavevectors, with the long-ranged forces of the Born charges. A mode's diffusivity sums its couplings to the others by the heat flux, and we gave that sum's delta function a Gaussian's standard deviation of 0.95 meV, which is four spacings of the lower half of the modes. The modes have Bose–Einstein statistics, and the structure is frozen at every temperature. Anharmonicity, the long free paths of sound waves, any electrons' heat and a film's interfaces are left out.", "known_error": "It usually reads low, and it failed its check on films. For about 55 bulk oxide glasses at room temperature, it gave a median 0.8 of the measured value, and 0.65 to 1.1 for eight in ten. About a quarter of those were measured as diffusivities, which we multiplied by our own heat capacities. For 19 oxide and nitride films the median was 0.8 too, but that range was 0.5 to 1.6, and it predicted the changes between one laboratory's films no better than assuming none. In–Zn and In–Ga–Zn oxides read 0.45 to 0.75, and no oxide of Hf or Zr could be checked. Other temperatures are nearly unchecked, and the cold values can be much lower still, as Si₃N₄'s was at 100 K.", "at_300_k_w_per_m_k": 0.81, "along_x_y_and_z_at_300_k_w_per_m_k": [0.836, 0.776, 0.816], "by_temperature_w_per_m_k": {"100 K": 0.47, "150 K": 0.607, "200 K": 0.701, "250 K": 0.766, "300 K": 0.81, "400 K": 0.863, "500 K": 0.891, "600 K": 0.908}}, "dielectric_response": {"method": "Perturbation theory in r²SCAN+rVV10 by our DFT code, on a shifted 2×2×2 mesh, with the ions' part from the harmonic modes at Γ. One soft mode can dominate that part in a cell.", "known_error": "These weren't themselves checked against measurements. In 356 oxide cells both constants were a median 2% above those of a method in VASP, whose static constant erred by about 25% against measured oxides. That one was 1.6 to 1.8 times too high for five of nine films with much La or Zr, and only 0.4 to 0.6 of the four highest measured constants, those of Nb₂O₅, SrTa₂O₆, LaLuO₃ and a bismuth borate.", "electronic_dielectric_constant": 4.56, "static_dielectric_constant": 16.5, "mean_born_charges_e": {"In": 3.19, "O": -2.12, "Sn": 4.03, "Zn": 2.18}}, "run_times": ["r²SCAN+rVV10 relaxation, perturbation theory with a field and Allen–Feldman sums in our DFT code (102 atoms): 689 s on 16 vCPUs (AMD EPYC)."]}